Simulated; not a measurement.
{"formula": "OsCl3F", "space_group": "Pmma", "property": "magnetic ground state among collinear orders", "method": {"name": "r²SCAN+rVV10", "program": "dft", "known_error": "On insulators without a U in our tests, it told rightly whether a magnet has a net moment or is an antiferromagnet in 124 of 135, missed measured ordered moments by 0.4 μB on average, and gave an order to 9 of 22 that really have none. Its competing phases and elements may have used any of our builds. Put on one zero, their energies agreed within 0.13 meV per atom in nine of ten, but about one magnetic run in fifty ended in another state."}, "notes": ["The moments are spins alone, and a site's is that within a sphere whose radius is about 0.4 of its atom's shortest bond. That holds only a third to three quarters of a 4d or 5d ion's spin.", "A label such as Cl1 counts that element's sites, in the structure's order.", "The values with spin–orbit coupling rest on a further run, with no atom moved and the spins started along c. All the others leave it out.", "Without a U, the gap in r²SCAN+rVV10 of a compound with moments on an open d shell can be several times too narrow.", "With spin–orbit coupling a gap in r²SCAN+rVV10 is usually too narrow, so it needn't be nearer the real one than the gap without.", "The magnetic orders were compared without spin–orbit coupling, which is strong on Os, and can change which is lowest."], "caution": "Some of these results are doubtful; see the notes after them.", "values": {"magnetic_order": "antiferromagnetic", "kind_of_order_is_decided_in_this_method": true, "net_moment_μB_per_formula_unit": 0.0, "site_moments_μB": {"Os": [0.85, -0.85], "Cl1": [0.18, -0.18], "F": [0.15, -0.15]}, "with_spin_orbit": {"sizes_of_spin_moments_μB": {"Os": 0.82, "Cl": {"from": 0.0, "to": 0.18}, "F": 0.15}}, "without_it_on_the_same_k_points": {"sizes_of_spin_moments_μB": {"Os": 0.85, "Cl": {"from": 0.0, "to": 0.18}, "F": 0.15}}, "list_of_orders": [{"order": "the ground state's order (spins opposed in all of the Os–Os pairs at 3.56 Å, none at 5.09 Å and none at 5.78 Å)", "energy_meV_per_magnetic_atom": -19.3}, {"order": "spins opposed in half of the Os–Os pairs at 3.56 Å, all at 5.09 Å and all at 5.78 Å", "energy_meV_per_magnetic_atom": -19.0}, {"order": "spins opposed in none of the Os–Os pairs at 3.56 Å, all at 5.09 Å and all at 5.78 Å", "energy_meV_per_magnetic_atom": -18.8}, {"order": "spins opposed in all of the Os–Os pairs at 3.56 Å, all at 5.09 Å and none at 5.78 Å", "energy_meV_per_magnetic_atom": -18.7}, {"order": "parallel spins", "energy_meV_per_magnetic_atom": 0}]}, "structure": {"cell": {"a": 7.122, "b": 3.555, "c": 8.088}, "sites": [["Os", "2e", 0.25, 0, 0.2234], ["Cl", "2e", 0.25, 0, 0.5004], ["Cl", "4j", 0.031, 0.5, 0.2143], ["F", "2e", 0.25, 0, 0.9881]], "relaxed_in": "r²SCAN+rVV10", "starting_structure": "a calculated one from the Open Quantum Materials Database"}, "ground_state": {"method": "r²SCAN+rVV10", "program": "dft", "energy_above_hull_meV_per_atom": 8}, "notes_on_the_results": {"notes": ["By their coarse meshes of k-points, the list's energies can be several meV off.", "Spins are opposed in all of the Os–Os pairs at 3.55 Å and in none at 5.07 Å. The spins form alternating (010) layers, 3.6 Å apart.", "This is the lowest state found from 12 collinear starts. The list's distances and energies, per Os, are from rougher runs with fewer k-points, on the structure relaxed from parallel spins. With the two compared states relaxed and with the full k-points, this state lies 21 meV per Os below parallel spins. The list leaves out further states, from −18.5 up.", "By the formula's charges, its Os has four 5d electrons, and in an octahedron spin–orbit coupling usually leaves such an ion with no moment (J = 0). So the real crystal may well have no moments on Os, and no order of them. In our tests K₂OsBr₆ and Ba₂YIrO₆ kept their moments even with the coupling, though both are really non-magnetic (Warzanowski et al., doi:10.1103/PhysRevB.108.125120, 2023; and Hammerath et al., arXiv:1707.06027, 2017)."]}}